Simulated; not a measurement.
{"formula": "Co3Pt4Cu", "space_group": "P4/mmm", "property": "magnetic ground state among collinear orders", "method": {"name": "r²SCAN", "program": "dft", "known_error": "On metals of V to Ni other than oxides and halides in our tests, it told rightly whether a magnet has a net moment or is an antiferromagnet in 82 of 96, made strong magnets' net moments 14% too large on average, and gave moments to 13 of 22 that have no magnetic order. Its competing phases and elements may have used any of our builds. Put on one zero, their energies agreed within 0.13 meV per atom in nine of ten, but about one magnetic run in fifty ended in another state."}, "notes": ["The moments are spins alone, and a site's is that within a sphere whose radius is about 0.4 of its atom's shortest bond.", "A label such as Co1 counts that element's sites, in the structure's order.", "The values with spin–orbit coupling rest on a further run, with no atom moved and the spins started along c. All the others leave it out.", "Moments that are too large can reverse the polarisation's sign, as they do in iron.", "In our tests r²SCAN made most magnetic metals' net moments too large, a few by over half. A weak moment can be several times too large, and even a large one may not be real."], "caution": "Some of these results are doubtful; see the notes after them.", "values": {"magnetic_order": "ferromagnetic", "kind_of_order_is_decided_in_this_method": true, "net_moment_μB_per_formula_unit": 7.62, "magnetisation_T": 0.83, "site_moments_μB": {"Co1": 2.21, "Co2": 2.22, "Pt1": 0.4, "Pt2": 0.29, "Cu": 0.04}, "spin_polarisation_at_fermi_level_percent": -53, "with_spin_orbit": {"sizes_of_spin_moments_μB": {"Co": 2.2, "Pt": {"from": 0.27, "to": 0.4}}, "net_spin_moment_μB_per_formula_unit": 7.53}, "without_it_on_the_same_k_points": {"sizes_of_spin_moments_μB": {"Co": 2.21, "Pt": {"from": 0.28, "to": 0.41}}, "net_spin_moment_μB_per_formula_unit": 7.61}, "list_of_orders": [{"order": "parallel spins", "energy_meV_per_magnetic_atom": 0}, {"order": "spins opposed in none of the Co1–Co1 pairs at 2.70 Å, none of the Co1–Co2 pairs at 3.71 Å and all of the Co2–Co2 pairs at 7.30 Å", "energy_meV_per_magnetic_atom": 15.6}, {"order": "spins opposed in none of the Co1–Co1 pairs at 2.70 Å, all of the Co1–Co2 pairs at 3.71 Å and none of the Co2–Co2 pairs at 7.30 Å", "energy_meV_per_magnetic_atom": 28}, {"order": "spins opposed in all of the Co1–Co1 pairs at 2.70 Å, all of the Co1–Co2 pairs at 3.71 Å and none of the Co2–Co2 pairs at 7.30 Å", "energy_meV_per_magnetic_atom": 132}]}, "structure": {"cell": {"a": 2.697, "c": 14.703}, "sites": [["Co", "1a", 0, 0, 0], ["Co", "2g", 0, 0, 0.252], ["Pt", "2h", 0.5, 0.5, 0.1252], ["Pt", "2h", 0.5, 0.5, 0.3738], ["Cu", "1b", 0, 0, 0.5]], "relaxed_in": "r²SCAN", "starting_structure": "a calculated one, made by putting other elements into a structure from the Materials Project or the Crystallography Open Database and relaxing it with the learned potential PET-OMat"}, "ground_state": {"method": "r²SCAN", "program": "dft", "energy_above_hull_meV_per_atom": 0}, "notes_on_the_results": {"notes": ["By their coarse meshes of k-points, the list's energies can be several meV off.", "The polarisation is averaged over about 0.1 eV, and is negative since it favours the minority spin.", "This is the lowest state found from 15 collinear starts. The list's distances and energies, per Co, are from rougher runs with fewer k-points, on the structure relaxed from parallel spins. With the two compared states relaxed and with the full k-points, the best other state lies 18.5 meV per Co higher. The list leaves out further states, from +42 up."]}}